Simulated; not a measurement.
{"formula": "YAl2", "space_group": "Fd-3m", "property": "surface energy and work function", "of": {"face": "(1 0 0)", "termination": "half a plane of Al, with Y at 0.98 Å beneath it as cut"}, "method": {"name": "r²SCAN on a slab", "program": "dft", "known_error": "In our r²SCAN tests, work functions were 0.2 eV too low on average and up to 0.7 (37 faces of 16 crystals), and five elements' mean surface energies within 21% of measurement; compounds' are untested."}, "notes": ["The surface stress is rough: in our test on one face of a metal, it went from 0.8 to 1.9 N/m with the mesh and the thickness.", "The cut leaves half of one plane on each side, and a face that ends in a whole plane can have very different values.", "The cut breaks 32.4 Y–Al (3.26 Å), 13.0 Al–Al (2.78 Å) and 6.5 Y–Y (3.40 Å) bonds per nm², for the two new faces together.", "The slab is bare and stoichiometric. A learned potential (PET-OMat) chose its cut and starting positions, from which r²SCAN relaxed it. A reconstruction may have been missed, and no other thickness was tried."], "caution": "The crystal's structure or ground state is in some doubt; see the notes after the results.", "values": {"surface_energy_J_per_m2": 1.51, "work_function_eV": 3.59, "tensile_surface_stress_averaged_over_directions_N_per_m": 1.7, "outer_atoms_move_out_from_slab_middle_A": {"Al": -0.14}}, "structure": {"origin_choice": 2, "cell": {"a": 7.855}, "sites": [["Y", "8a", 0.125, 0.125, 0.125], ["Al", "16d", 0.5, 0.5, 0.5]], "relaxed_in": "r²SCAN", "starting_structure": "a calculated one from the Materials Project", "slab": {"atoms": 48, "thickness_A": 15.7, "surface_cell": {"a": 5.55, "b": 11.11, "gamma": 90.0}}}, "ground_state": {"method": "r²SCAN", "program": "dft", "energy_above_hull_meV_per_atom": 0, "magnetic_order": "none"}, "notes_on_the_results": {"notes": ["Another cut of this face gives 1.57 J/m², as the mean of its two sides.", "Another cut of this face gives 1.47 J/m².", "The remaining notes are on the crystal's structure and ground state.", "Learned potentials relaxed some other structures of this formula and put them higher, and DFT didn't calculate them, so one may still be lower."]}, "run_times": {"this_property": ["The learned potential PET-OMat, first guess at the structure, which DFT may not use (6 atoms): 8 s on 4 vCPUs (AMD EPYC).", "The learned potential PET-OMat, screening and relaxations of candidate slabs, 3 runs (at most 112 atoms): from 28 s (1 face) to 2.0 min (7 faces) on 16 vCPUs, summing to 3.1 min.", "r²SCAN relaxation in a fixed cell, 2 runs (cell with vacuum, 4 steps): 36 s (18 atoms, 49 k-points) and 73 s (48 atoms, 25 k-points) on 4 vCPUs.", "r²SCAN relaxation in a fixed cell, 5 runs (cell with vacuum): from 21 s (24 atoms, 49 k-points, 4 steps) to 42 s (30 atoms, 35 k-points, 4 steps) on 16 vCPUs (AMD EPYC), summing to 2.8 min.", "r²SCAN single point, 6 runs: from 19 s (6 atoms, 1,500 k-points) to 65 s (18 atoms, 100 k-points, cell with vacuum) on 4 vCPUs, summing to 3.8 min.", "r²SCAN single point (36 atoms, 60 k-points, cell with vacuum): 4 s on one H100 GPU.", "r²SCAN single point, 6 runs: from 27 s (30 atoms, 70 k-points, cell with vacuum) to 60 s (48 atoms, 50 k-points, cell with vacuum) on 16 vCPUs (AMD EPYC), summing to 3.9 min.", "Together these used 3.0 vCPU-hours and 4 s of an H100.", "These runs were for 7 cuts of its faces together."]}}